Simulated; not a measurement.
{"formula": "Ca5Mg3", "space_group": "I4/mcm", "property": "electric field gradients and quadrupole couplings", "method": {"name": "r²SCAN", "program": "dft", "known_error": "In our tests on 74 crystals, 83 quadrupole couplings of various elements lay typically 10% from the measured ones, and within 25% four times in five, though small ones can be far off."}, "notes": ["The gradients are for atoms at rest. Vzz is the tensor's principal value of largest size. A coupling is the size of eQVzz/h, for the isotope's tabulated quadrupole moment Q (Stone, IAEA, INDC(NDS)-0833, 2021). A site's number counts its element's sites in the structure's order."], "caution": "Some of these results are doubtful; see the notes after them.", "values": {"sites": {"Ca1": {"Vzz_1e21_V_per_m2": 0.57, "asymmetry": 0.0, "isotope": "43Ca", "quadrupole_coupling_size_MHz": 0.563, "highest_NQR_line_MHz": 0.121}, "Ca2": {"Vzz_1e21_V_per_m2": -0.34, "asymmetry": 0.45, "isotope": "43Ca", "quadrupole_coupling_size_MHz": 0.333, "highest_NQR_line_MHz": 0.07}, "Mg1": {"Vzz_1e21_V_per_m2": 0.11, "asymmetry": 0.0, "Vzz_axis": "along c (towards a neighbouring Ca)", "isotope": "25Mg", "quadrupole_coupling_size_MHz": 0.525, "highest_NQR_line_MHz": 0.158}, "Mg2": {"Vzz_1e21_V_per_m2": -0.48, "asymmetry": 0.13, "Vzz_axis": "at right angles to c (towards a neighbouring Mg)", "isotope": "25Mg", "quadrupole_coupling_size_MHz": 2.29, "highest_NQR_line_MHz": 0.684}}}, "structure": {"cell": {"a": 8.607, "c": 15.319}, "sites": [["Ca", "4c", 0, 0, 0], ["Ca", "16l", 0.164, 0.664, 0.1508], ["Mg", "4a", 0, 0, 0.25], ["Mg", "8h", 0.3732, 0.8732, 0]], "relaxed_in": "r²SCAN", "starting_structure": "a guess, made by putting other elements into another crystal's structure, and relaxing or resizing it with learned potentials"}, "ground_state": {"method": "r²SCAN", "program": "dft", "energy_above_hull_meV_per_atom": 54, "magnetic_order": "none"}, "notes_on_the_results": {"notes": ["At Mg1, a coarser mesh of k-points changes the gradient by 27%.", "At Ca1 and Ca2, a coarser mesh of k-points may change the gradient by up to a quarter, or by 0.04 × 10²¹ V/m² where it is small.", "The remaining notes are on the crystal's structure and ground state.", "Another structure of this formula, one from Alexandria in space group P4/mmm, lies 36 meV per atom below the crystal."]}, "run_times": {"this_property": ["r²SCAN single point with electric field gradients, 2 runs (16 atoms): 11 s (200 k-points) and 30 s (432 k-points) on 16 vCPUs (Intel Xeon)."]}}